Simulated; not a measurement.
{"step": "Ge–H + H on an anion → bare Ge + H₂, in a cell of charge +1", "site": "a dangling bond on Ge, backed by three Ge", "place": "1.5 Å into the Ge from interface 2, Ge(001) under GeO₂", "stack": "GeO₂ on Ge(001)", "series": ["H that takes the H off one passivated site (at H102, a dangling bond on Ge, backed by three Ge) in a stack of GeO₂ on Ge(001), by that H", "the step X–H + H on an anion → bare X + H₂, in a cell of charge +1 (X is the site's own atom), at the dangling bonds in a stack of GeO₂ on Ge(001)"], "model": "The clean cell has 193 atoms and is 11.4 × 11.4 Å in the plane. It repeats 18 Å of Ge and 11 Å of amorphous GeO₂, with no vacuum. In the plane the Ge has r²SCAN's lattice constant (a = 5.677 Å). The film is one small, fully bonded network of about 3.6 g/cm³, which stands in for the glass. The channel's atoms with one, two and three bonds to O number 4, 4 and 0 at interface 1, and 1, 4 and 3 at interface 2. The cell is one of 48 networks that were annealed by switching bonds under a model of springs, with six H atoms on chosen sorts of site. The learned potential PET-MAD relaxed the lowest, and r²SCAN chose among eight for a low energy, a clean gap, a small field in the channel and a usual density. The cell was aged until 47 anneals and pushes with PET-MAD proposed nothing that r²SCAN put 0.01 eV lower. r²SCAN then relaxed its atoms and its period. A real interface has many local structures, and this is only one.", "method": "Plane-wave PAW DFT in our DFT code, with waves that fade out about a cutoff of 510 eV and end at 561, the one k-point (¼, ¼, ¼) and 0.01 eV of Gaussian smearing. A model of springs sketched routes for this step, with its possible partners and the sides from which they meet. A learned potential followed those, and proposed 4 routes. The meta-GGA r²SCAN took a single point at each one's top, and relaxed the ends of each, with all atoms free in a fixed lattice. It ran a climbing-image nudged elastic band of five inner images on 3 of them, and the one with about the lowest top is given, with a preference for the named bonds and for low ends. The screened hybrid HSE06 then relaxed that route's ends and band again. The values in the double range-separated hybrid HISS are single points on HSE06's structures. A charge's periodic images are removed by this study's own solution of Komsa and Pasquarello's model for layered dielectrics. A band edge is the bulk's in the same functional, lined up by the potential in its layer. Every functional's start, top and end were solved with a search for lower electronic states. This is one step at one site of one model, and another mechanism can be lower. The energies have no vibrations, tunnelling or temperature.", "known_errors": "Against 10 measured activation energies of H₂'s reaction with dangling bonds and of the H's loss, with zero-point terms, HSE06 was 0.35 eV off on average (16% of their size). That missed our marks, but beat predicting no change between like cases. The others' mean misses were: HISS 0.36 eV (17%), r²SCAN 0.39 eV (18%). At the Si and Ge of a channel, its barriers counted from H₂ in the gas were on average 0.33 eV too low (21%), and its energies to free an H atom 0.48 eV too high (18%). Some of the measured barriers count from H₂ dissolved in the oxide, which could move that first error by 0.1 eV (6%) either way. Those are all in Si, SiGe, SiC or SiO₂, and no other material's, passivant's or step's energy was checked. This stack's HSE06 barrier for holes from Ge into amorphous GeO₂, as a mean over its interfaces, is 0.64 eV (16%) under the median of 3 laboratories' measurements, which span 0.9 eV. In 162 cases drawn at random, a wider search from another seed found a top over 0.1 eV lower in r²SCAN for 11, by up to 1.05 eV (65% of its barrier). In 124 cases, VASP's r²SCAN barrier on the same structures differed by 0.01 eV on average (0.9%). A site alone was relaxed once from the clean stack's structure, with no search for lower forms. ", "notes": ["In HSE06 the end lies under 0.03 eV below the top, and so is hardly a minimum.", "In r²SCAN another route's start, with the reactants placed otherwise, lies 0.35 eV under this one's, so the barrier from there is that much higher."], "conventions": "The reaction energy is the end's less the start's. Each is this route's own local minimum, with the reactants or the products side by side, and their lowest form can lie well under it. Atoms keep their numbers in the clean stack, but for added ones and the site's own H, which follow those, and z runs across the layers. Each near atom is given in one periodic image, so a bond may cross the cell's edge. An IAO charge is an atom's charge in our DFT code's intrinsic atomic orbitals. This thin cell's gap is wider than the bulk's, so it can hold a carrier on atoms that it would leave in a thick layer.", "bonds_in_HSE06": {"broken": ["Ge4–H194", "O171–H195"], "formed": ["H194–H195"]}, "barrier_eV": {"HSE06": 0.93, "HISS": 0.96, "r²SCAN": 0.86}, "reverse_barrier_eV": {"HSE06": 0.05, "HISS": 0.04, "r²SCAN": 0.11}, "reaction_energy_eV": {"HSE06": 0.88, "HISS": 0.92, "r²SCAN": 0.75}, "eV over the neutral dangling bond alone, H₂ in the gas and a hole at the valence edge of Ge": {"start": {"HSE06": -0.32, "HISS": -0.52, "r²SCAN": -0.05}, "top": {"HSE06": 0.61, "HISS": 0.44, "r²SCAN": 0.81}, "end": {"HSE06": 0.56, "HISS": 0.4, "r²SCAN": 0.7}}, "agreement_of_the_functionals": {"spread_of_the_barrier": "0.10 eV, or 11% of HSE06's barrier", "all_give_the_reaction_energy_one_sign": true}, "paths": {"HSE06": {"distance_along_it_angstrom": [0.0, 0.7, 1.55, 2.46, 3.14, 3.9, 5.26], "uncorrected_energy_eV": [0.0, 0.05, 0.08, 0.13, 0.24, 0.97, 0.94], "lengths_angstrom": {"Ge4–H194": [1.53, 1.52, 1.52, 1.54, 1.56, 1.85, 2.57], "O171–H195": [1.01, 0.98, 0.97, 0.97, 0.99, 1.66, 2.21], "H194–H195": [3.13, 2.81, 2.31, 1.73, 1.41, 0.82, 0.75]}}, "r²SCAN": {"distance_along_it_angstrom": [0.0, 0.95, 2.13, 3.18, 4.22, 5.23, 6.8], "uncorrected_energy_eV": [0.0, 0.0, 0.05, 0.08, 0.15, 0.9, 0.82], "lengths_angstrom": {"Ge4–H194": [1.52, 1.52, 1.52, 1.52, 1.54, 1.87, 2.74], "O171–H195": [1.01, 1.01, 0.99, 0.97, 0.98, 1.68, 2.24], "H194–H195": [3.12, 3.13, 2.83, 2.18, 1.53, 0.81, 0.75]}}}, "hydrogen's_vibrations_in_r²SCAN": {"moving_atoms_with_all_others_held": ["H194", "H195"], "harmonic_modes_per_cm": {"start": [522, 603, 736, 1398, 2140, 2806], "top": ["206i", 350, 768, 881, 1077, 3221], "end": [283, 367, 449, 508, 539, 4275]}, "zero_point_energy_to_add_eV": {"barrier": {"H": -0.118, "D": -0.084}, "reverse_barrier": {"H": -0.008, "D": -0.005}, "reaction_energy": {"H": -0.111, "D": -0.078}}}, "rates": {"about": "Estimates as (kT/h) exp(−barrier/kT), with any zero-point term above, and with no entropy or tunnelling. They are for atoms that already lie as at that end, so the supply of a reactant isn't in them. A barrier under 0.15 eV has none, nor has a path with no top between its ends, or an end that is held or that lies over a dip. The isotope ratio is from the harmonic partition functions of the modes above. An error of 0.1 eV is a factor of 18 at 125 °C, and of 6 at 400 °C.", "forward at 125 °C": {"log10_per_second": {"HSE06": 2.6, "HISS": 2.3, "r²SCAN": 3.5}, "spread_in_decades": 1.2, "rate_over_that_with_D_for_every_moving_H": 2.7}, "forward at 400 °C": {"log10_per_second": {"HSE06": 7.1, "HISS": 6.8, "r²SCAN": 7.6}, "spread_in_decades": 0.8, "rate_over_that_with_D_for_every_moving_H": 1.8}}, "electrons_in_HSE06": {"gap of Ge, eV": 0.67, "start": {"iao_charges": {"H194": -0.06, "H195": 0.4, "Ge4": 0.12, "O171": -0.73}}, "top": {"iao_charges": {"H194": 0.04, "H195": 0.16, "Ge4": 0.22, "O171": -0.84}, "localised orbitals over the valence edge of Ge": [{"eV": 0.96, "spin": "both", "filling": 0.0, "largest_shares": {"Ge4": 0.15, "Ge19": 0.04, "Ge25": 0.04, "Ge20": 0.03}}]}, "end": {"iao_charges": {"H194": 0.04, "H195": 0.02, "Ge4": 0.31, "O171": -0.85}, "localised orbitals over the valence edge of Ge": [{"eV": 0.18, "spin": "both", "filling": 0.0, "largest_shares": {"Ge4": 0.33, "Ge10": 0.06}}]}}, "ends_in_HSE06": {"start": [{"atom": "H194", "bonds_angstrom": {"Ge4": 1.526}}, {"atom": "H195", "bonds_angstrom": {"O171": 1.005}}, {"atom": "Ge4", "bonds_angstrom": {"H194": 1.526, "Ge15": 2.468, "Ge10": 2.486, "Ge3": 2.545}, "bond_angles_degrees": [103.1, 103.4, 110.4, 112.1, 113.1, 115.0]}, {"atom": "O171", "bonds_angstrom": {"H195": 1.005, "Ge120": 1.9, "Ge123": 1.919}, "bond_angles_degrees": [101.0, 104.7, 145.9]}], "end": [{"atom": "H194", "bonds_angstrom": {"H195": 0.754}}, {"atom": "H195", "bonds_angstrom": {"H194": 0.754}}, {"atom": "Ge4", "bonds_angstrom": {"Ge10": 2.484, "Ge15": 2.488, "Ge3": 2.584}, "bond_angles_degrees": [107.3, 114.8, 118.4]}, {"atom": "O171", "bonds_angstrom": {"Ge123": 1.763, "Ge120": 1.769}, "bond_angles_degrees": [142.0]}]}, "near_atoms_in_HSE06_angstrom": {"start": {"H195": [0.09, 1.48, -2.36], "H194": [0.31, -0.05, 0.36], "O171": [-0.05, 1.59, -1.37], "Ge4": [-0.06, -0.37, 1.81], "Ge123": [1.77, 1.68, -0.76], "O162": [2.61, 0.16, -0.76], "Ge120": [-1.81, 2.29, -1.2], "O154": [1.84, 2.33, 0.82], "O169": [-2.72, 1.0, -1.85], "Ge3": [-1.86, -2.15, 1.58], "O173": [2.04, -2.66, -0.98], "O163": [-1.28, -2.53, -1.99], "Ge113": [2.78, -1.29, -1.74], "Ge10": [-0.82, 1.58, 3.15], "O132": [1.72, -0.99, -3.08], "O179": [-2.32, 2.44, 0.41], "Ge128": [-2.62, -2.61, -0.84], "Ge15": [1.85, -1.24, 3.12], "O159": [2.28, 2.76, -2.0], "O175": [-1.09, -0.55, -4.08], "O180": [-1.77, 3.75, -2.09], "O151": [0.7, 1.56, -3.92], "Ge111": [2.59, -3.85, 0.18], "Ge108": [2.3, 2.27, -3.68], "O184": [1.13, -4.81, 0.42], "Ge19": [-2.39, 0.26, 4.5], "Ge124": [0.06, 0.32, -5.04]}, "top, those over 0.1 Å from the start": {"H195": [0.0, 0.0, 0.0], "H194": [0.34, -0.71, 0.21], "O171": [-0.11, 1.48, -0.73], "Ge4": [-0.17, -0.49, 1.97], "Ge123": [1.65, 1.74, -0.73], "Ge120": [-1.67, 2.21, -1.18], "O154": [1.95, 2.31, 0.87], "O169": [-2.57, 0.81, -1.66], "Ge3": [-1.96, -2.26, 1.58], "Ge10": [-0.88, 1.66, 3.04], "O179": [-2.55, 2.77, 0.22], "O159": [2.04, 2.84, -2.0], "O180": [-1.52, 3.52, -2.28], "O151": [0.72, 1.58, -4.13]}, "end, those over 0.1 Å from the start": {"H195": [-0.03, -0.76, -0.46], "H194": [0.34, -1.41, -0.36], "O171": [-0.14, 1.44, -0.59], "Ge4": [-0.18, -0.39, 1.95], "Ge123": [1.61, 1.66, -0.67], "Ge120": [-1.66, 2.17, -1.11], "O154": [1.97, 2.26, 0.91], "O169": [-2.56, 0.79, -1.62], "Ge3": [-1.96, -2.21, 1.54], "O173": [2.11, -2.64, -1.05], "Ge10": [-0.87, 1.72, 3.06], "O179": [-2.57, 2.77, 0.25], "O159": [1.97, 2.77, -1.95], "O175": [-1.09, -0.62, -4.17], "O180": [-1.51, 3.46, -2.25], "O151": [0.7, 1.55, -4.12], "Ge108": [2.2, 2.23, -3.6], "O184": [1.1, -4.71, 0.41]}}, "other_routes_in_r²SCAN": ["Its top lies 0.06 eV over the given one's.", "Its top lies 0.09 eV over the given one's."], "run_times": ["r²SCAN relaxation in our DFT code (193 atoms): 119 s on 16 vCPUs (AMD EPYC).", "r²SCAN single point with a search for lower states in our DFT code, 5 runs (192 to 194 atoms): 159 to 720 s each on 16 vCPUs (AMD EPYC, Intel Xeon).", "sketches of the reaction's routes from a model of springs: 3 s on 2 vCPUs (Intel Xeon).", "searches for saddles and their ends with a learned potential, and not DFT (194 atoms): 49 s on one shared H100.", "r²SCAN single point in our DFT code, 4 runs (194 atoms): 71 to 290 s each on 16 vCPUs (AMD EPYC, Intel Xeon, Intel Xeon 6975P-C).", "r²SCAN relaxation of a reaction's end in our DFT code, 9 runs (192 to 194 atoms): 103 to 488 s each on 16 vCPUs (AMD EPYC, AMD EPYC 9755, AMD EPYC 9R45, Intel Xeon, Intel Xeon 6975P-C, Intel Xeon Platinum 8488C).", "r²SCAN elastic band in our DFT code, 3 runs (194 atoms): 700 to 1,496 s each on 32 vCPUs (AMD EPYC, Intel Xeon).", "HSE06 relaxation in our DFT code (193 atoms): 317 s on 32 vCPUs (AMD EPYC).", "HSE06 single point with a search for lower states in our DFT code, 2 runs (192 to 193 atoms): 40 to 48 s each on one H200.", "HSE06 relaxation of a reaction's end in our DFT code, 2 runs (194 atoms): 524 to 682 s each on 32 vCPUs (AMD EPYC 9755).", "HSE06 elastic band in our DFT code (194 atoms): 4,019 s on 32 vCPUs (AMD EPYC).", "HSE06 single point with a search for lower states in our DFT code, 3 runs (194 atoms): 43 s each on one H100.", "HSE06 relaxation of a reaction's end in our DFT code (192 atoms): 25 s on one H200.", "HISS single point with a search for lower states in our DFT code, 3 runs (194 atoms): 57 to 58 s each on one H100.", "HISS single point with a search for lower states in our DFT code, 2 runs (192 to 193 atoms): 60 s each on one H200.", "r²SCAN displacements of hydrogen in our DFT code, 3 runs (194 atoms): 541 to 850 s each on 16 vCPUs (AMD EPYC 9755, Intel Xeon)."]}